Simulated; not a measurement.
{"series": "Core levels after adsorption of GaMe3 on hydroxylated crystalline oxides", "what_changes": "the oxide", "about": "These values are gathered from the members' own records, and the series may have further members that aren't given here. A pair of members is compared in the methods that have both. The methods disagree on it if two put it in opposite orders, each by more than any stated margin, and it's otherwise too close to tell if one is within that margin. Signs are counted likewise. A percentage is null where the mean size is within the margin. Agreement between methods doesn't show that they're right.", "quantities": [{"quantity": "Ga 2p3/2 binding energy from the clean face's vacuum level, in eV", "methods_and_checks": ["Plane-wave PAW DFT in VASP 6.6.1, as the difference of total energies with and without a core hole, corrected on a surface for the hole's periodic images. Each functional takes the same structure, which r²SCAN+rVV10 in our DFT code relaxed, mostly from a learned potential's proposal. Each element's binding energies are tied to one measured line, so the functionals' agreement on their size shows little, and it's their changes between members that test them. The runs have a frozen core, and on our test molecules r²SCAN's 2p shifts of Al, Si, P and S were on average 6 to 7% larger than all-electron PySCF's, by up to 0.6 eV, and some metals' were off by as large a share or more. A small shift whose initial- and final-state parts nearly cancel can be off by a larger one. A member with unlike atoms of an element gives the sort that its note names. Unless the quantity names an element, that atom can be of another element from one member to the next, as the one that binds comes first. Outside metals each face has its own zero, its vacuum level, so a change of binding energy between faces includes that of their potentials, and spectra wouldn't show it as it stands. Members can differ in their site and coverage, and their own records have the known errors."], "members": [{"member": "hydroxylated MgO(111), with 13.1 bridging OH per nm²", "note": "2p3/2 of Ga in GaMe3, bonded to 3 C, and to O of the surface; its sort is unchecked against measurements", "r²SCAN": 1119.64, "HSE06": 1119.62, "PBEsol": 1119.53}, {"member": "hydroxylated α-Al₂O₃(0001), with 15.3 bridging OH per nm²", "note": "2p3/2 of Ga in GaMe3, bonded to 3 C, and to O of the surface; its sort is unchecked against measurements", "r²SCAN": 1120.93, "HSE06": 1120.93, "PBEsol": 1120.82}, {"member": "α-cristobalite SiO₂(101) with 4.9 single silanols per nm²", "note": "2p3/2 of Ga in GaMe3, bonded to 3 C, and to O of the surface; its sort is unchecked against measurements", "r²SCAN": 1121.96, "HSE06": 1121.95, "PBEsol": 1121.83}, {"member": "hydroxylated anatase TiO₂(001), with 4.7 terminal OH per nm²", "note": "2p3/2 of Ga in GaMe3, bonded to 3 C, and to O of the surface; its sort is unchecked against measurements", "r²SCAN": 1121.52, "HSE06": 1121.54, "PBEsol": 1121.42}, {"member": "hydroxylated monoclinic ZrO₂(-111), with 4.5 bridging OH per nm²", "note": "2p3/2 of Ga in GaMe3, bonded to 3 C, and to O of the surface; its sort is unchecked against measurements", "r²SCAN": 1120.69, "HSE06": 1120.69, "PBEsol": 1120.58}, {"member": "hydroxylated monoclinic HfO₂(-111), with 2.3 terminal OH and 2.3 bridging OH per nm²", "note": "2p3/2 of Ga in GaMe3, bonded to 3 C, and to O of the surface; its sort is unchecked against measurements", "r²SCAN": 1121.27, "HSE06": 1121.28, "PBEsol": 1121.14}], "agreement": {"margin": 0.1, "all methods": {"on_each_member's_sign": {"agree": 6, "disagree": 0}, "on_each_pair's_order": {"agree": 15, "disagree": 0}}, "HSE06 against r²SCAN": {"on_each_member's_sign": {"agree": 6, "disagree": 0}, "on_each_pair's_order": {"agree": 15, "disagree": 0}, "mean_difference": 0.0, "mean_absolute_difference_as_percent_of_the_mean_size": 0.0, "mean_absolute_difference_in_changes_between_members_as_percent_of_their_mean_size": 1.8}, "PBEsol against r²SCAN": {"on_each_member's_sign": {"agree": 6, "disagree": 0}, "on_each_pair's_order": {"agree": 15, "disagree": 0}, "mean_difference": -0.115, "mean_absolute_difference_as_percent_of_the_mean_size": 0.0, "mean_absolute_difference_in_changes_between_members_as_percent_of_their_mean_size": 1.5}}}, {"quantity": "shift from free GaMe3's Ga bonded to 3 C, in eV", "methods_and_checks": ["Plane-wave PAW DFT in VASP 6.6.1, as the difference of total energies with and without a core hole, corrected on a surface for the hole's periodic images. Each functional takes the same structure, which r²SCAN+rVV10 in our DFT code relaxed, mostly from a learned potential's proposal. Each element's binding energies are tied to one measured line, so the functionals' agreement on their size shows little, and it's their changes between members that test them. The runs have a frozen core, and on our test molecules r²SCAN's 2p shifts of Al, Si, P and S were on average 6 to 7% larger than all-electron PySCF's, by up to 0.6 eV, and some metals' were off by as large a share or more. A small shift whose initial- and final-state parts nearly cancel can be off by a larger one. A member with unlike atoms of an element gives the sort that its note names. Unless the quantity names an element, that atom can be of another element from one member to the next, as the one that binds comes first. Outside metals each face has its own zero, its vacuum level, so a change of binding energy between faces includes that of their potentials, and spectra wouldn't show it as it stands. Members can differ in their site and coverage, and their own records have the known errors."], "members": [{"member": "hydroxylated MgO(111), with 13.1 bridging OH per nm²", "note": "2p3/2 of Ga in GaMe3, bonded to 3 C, and to O of the surface; counted from free GaMe3's Ga bonded to 3 C; its sort is unchecked against measurements", "r²SCAN": -3.52, "HSE06": -3.54, "PBEsol": -3.55}, {"member": "hydroxylated α-Al₂O₃(0001), with 15.3 bridging OH per nm²", "note": "2p3/2 of Ga in GaMe3, bonded to 3 C, and to O of the surface; counted from free GaMe3's Ga bonded to 3 C; its sort is unchecked against measurements", "r²SCAN": -2.22, "HSE06": -2.23, "PBEsol": -2.25}, {"member": "α-cristobalite SiO₂(101) with 4.9 single silanols per nm²", "note": "2p3/2 of Ga in GaMe3, bonded to 3 C, and to O of the surface; counted from free GaMe3's Ga bonded to 3 C; its sort is unchecked against measurements", "r²SCAN": -1.2, "HSE06": -1.21, "PBEsol": -1.24}, {"member": "hydroxylated anatase TiO₂(001), with 4.7 terminal OH per nm²", "note": "2p3/2 of Ga in GaMe3, bonded to 3 C, and to O of the surface; counted from free GaMe3's Ga bonded to 3 C; its sort is unchecked against measurements", "r²SCAN": -1.63, "HSE06": -1.62, "PBEsol": -1.65}, {"member": "hydroxylated monoclinic ZrO₂(-111), with 4.5 bridging OH per nm²", "note": "2p3/2 of Ga in GaMe3, bonded to 3 C, and to O of the surface; counted from free GaMe3's Ga bonded to 3 C; its sort is unchecked against measurements", "r²SCAN": -2.47, "HSE06": -2.47, "PBEsol": -2.5}, {"member": "hydroxylated monoclinic HfO₂(-111), with 2.3 terminal OH and 2.3 bridging OH per nm²", "note": "2p3/2 of Ga in GaMe3, bonded to 3 C, and to O of the surface; counted from free GaMe3's Ga bonded to 3 C; its sort is unchecked against measurements", "r²SCAN": -1.88, "HSE06": -1.88, "PBEsol": -1.93}], "agreement": {"margin": 0.1, "all methods": {"on_each_member's_sign": {"agree": 6, "disagree": 0}, "on_each_pair's_order": {"agree": 15, "disagree": 0}}, "HSE06 against r²SCAN": {"on_each_member's_sign": {"agree": 6, "disagree": 0}, "on_each_pair's_order": {"agree": 15, "disagree": 0}, "mean_difference": -0.005, "mean_absolute_difference_as_percent_of_the_mean_size": 0.4, "mean_absolute_difference_in_changes_between_members_as_percent_of_their_mean_size": 1.3}, "PBEsol against r²SCAN": {"on_each_member's_sign": {"agree": 6, "disagree": 0}, "on_each_pair's_order": {"agree": 15, "disagree": 0}, "mean_difference": -0.0333, "mean_absolute_difference_as_percent_of_the_mean_size": 1.5, "mean_absolute_difference_in_changes_between_members_as_percent_of_their_mean_size": 1.2}}}, {"quantity": "C 1s binding energy from the clean face's vacuum level, in eV", "methods_and_checks": ["Plane-wave PAW DFT in VASP 6.6.1, as the difference of total energies with and without a core hole, corrected on a surface for the hole's periodic images. Each functional takes the same structure, which r²SCAN+rVV10 in our DFT code relaxed, mostly from a learned potential's proposal. Each element's binding energies are tied to one measured line, so the functionals' agreement on their size shows little, and it's their changes between members that test them. The runs have a frozen core, and on our test molecules r²SCAN's 2p shifts of Al, Si, P and S were on average 6 to 7% larger than all-electron PySCF's, by up to 0.6 eV, and some metals' were off by as large a share or more. A small shift whose initial- and final-state parts nearly cancel can be off by a larger one. A member with unlike atoms of an element gives the sort that its note names. Unless the quantity names an element, that atom can be of another element from one member to the next, as the one that binds comes first. Outside metals each face has its own zero, its vacuum level, so a change of binding energy between faces includes that of their potentials, and spectra wouldn't show it as it stands. Members can differ in their site and coverage, and their own records have the known errors."], "members": [{"member": "hydroxylated MgO(111), with 13.1 bridging OH per nm²", "note": "1s of C in GaMe3, bonded to 3 H and Ga; its sort is unchecked against measurements", "r²SCAN": 286.85, "HSE06": 286.83, "PBEsol": 286.93}, {"member": "hydroxylated α-Al₂O₃(0001), with 15.3 bridging OH per nm²", "note": "1s of C in GaMe3, bonded to 3 H and Ga; its sort is unchecked against measurements", "r²SCAN": 288.0, "HSE06": 288.0, "PBEsol": 288.09}, {"member": "α-cristobalite SiO₂(101) with 4.9 single silanols per nm²", "note": "1s of C in GaMe3, bonded to 3 H and Ga; its sort is unchecked against measurements", "r²SCAN": 288.81, "HSE06": 288.82, "PBEsol": 288.88}, {"member": "hydroxylated anatase TiO₂(001), with 4.7 terminal OH per nm²", "note": "1s of C in GaMe3, bonded to 3 H and Ga; its sort is unchecked against measurements", "r²SCAN": 288.52, "HSE06": 288.54, "PBEsol": 288.61}, {"member": "hydroxylated monoclinic ZrO₂(-111), with 4.5 bridging OH per nm²", "note": "1s of C in GaMe3, bonded to 3 H and Ga; the mean of 1 at 287.86 and 2 at 287.84 in r²SCAN; its sort is unchecked against measurements", "r²SCAN": 287.84, "HSE06": 287.87, "PBEsol": 287.92}, {"member": "hydroxylated monoclinic HfO₂(-111), with 2.3 terminal OH and 2.3 bridging OH per nm²", "note": "1s of C in GaMe3, bonded to 3 H and Ga; the mean of 1 at 288.33 and 2 at 288.34 in r²SCAN; its sort is unchecked against measurements", "r²SCAN": 288.34, "HSE06": 288.36, "PBEsol": 288.39}], "agreement": {"margin": 0.1, "all methods": {"on_each_member's_sign": {"agree": 6, "disagree": 0}, "on_each_pair's_order": {"agree": 15, "disagree": 0}}, "HSE06 against r²SCAN": {"on_each_member's_sign": {"agree": 6, "disagree": 0}, "on_each_pair's_order": {"agree": 15, "disagree": 0}, "mean_difference": 0.01, "mean_absolute_difference_as_percent_of_the_mean_size": 0.0, "mean_absolute_difference_in_changes_between_members_as_percent_of_their_mean_size": 2.6}, "PBEsol against r²SCAN": {"on_each_member's_sign": {"agree": 6, "disagree": 0}, "on_each_pair's_order": {"agree": 15, "disagree": 0}, "mean_difference": 0.0767, "mean_absolute_difference_as_percent_of_the_mean_size": 0.0, "mean_absolute_difference_in_changes_between_members_as_percent_of_their_mean_size": 2.1}}}, {"quantity": "shift from free GaMe3's C bonded to 3 H and Ga, in eV", "methods_and_checks": ["Plane-wave PAW DFT in VASP 6.6.1, as the difference of total energies with and without a core hole, corrected on a surface for the hole's periodic images. Each functional takes the same structure, which r²SCAN+rVV10 in our DFT code relaxed, mostly from a learned potential's proposal. Each element's binding energies are tied to one measured line, so the functionals' agreement on their size shows little, and it's their changes between members that test them. The runs have a frozen core, and on our test molecules r²SCAN's 2p shifts of Al, Si, P and S were on average 6 to 7% larger than all-electron PySCF's, by up to 0.6 eV, and some metals' were off by as large a share or more. A small shift whose initial- and final-state parts nearly cancel can be off by a larger one. A member with unlike atoms of an element gives the sort that its note names. Unless the quantity names an element, that atom can be of another element from one member to the next, as the one that binds comes first. Outside metals each face has its own zero, its vacuum level, so a change of binding energy between faces includes that of their potentials, and spectra wouldn't show it as it stands. Members can differ in their site and coverage, and their own records have the known errors."], "members": [{"member": "hydroxylated MgO(111), with 13.1 bridging OH per nm²", "note": "1s of C in GaMe3, bonded to 3 H and Ga; counted from free GaMe3's C bonded to 3 H and Ga; its sort is unchecked against measurements", "r²SCAN": -2.73, "HSE06": -2.76, "PBEsol": -2.74}, {"member": "hydroxylated α-Al₂O₃(0001), with 15.3 bridging OH per nm²", "note": "1s of C in GaMe3, bonded to 3 H and Ga; counted from free GaMe3's C bonded to 3 H and Ga; its sort is unchecked against measurements", "r²SCAN": -1.57, "HSE06": -1.59, "PBEsol": -1.58}, {"member": "α-cristobalite SiO₂(101) with 4.9 single silanols per nm²", "note": "1s of C in GaMe3, bonded to 3 H and Ga; counted from free GaMe3's C bonded to 3 H and Ga; its sort is unchecked against measurements", "r²SCAN": -0.77, "HSE06": -0.77, "PBEsol": -0.79}, {"member": "hydroxylated anatase TiO₂(001), with 4.7 terminal OH per nm²", "note": "1s of C in GaMe3, bonded to 3 H and Ga; counted from free GaMe3's C bonded to 3 H and Ga; its sort is unchecked against measurements", "r²SCAN": -1.06, "HSE06": -1.05, "PBEsol": -1.06}, {"member": "hydroxylated monoclinic ZrO₂(-111), with 4.5 bridging OH per nm²", "note": "1s of C in GaMe3, bonded to 3 H and Ga; the mean of 1 at -1.72 and 2 at -1.74 in r²SCAN; counted from free GaMe3's C bonded to 3 H and Ga; its sort is unchecked against measurements", "r²SCAN": -1.73, "HSE06": -1.73, "PBEsol": -1.76}, {"member": "hydroxylated monoclinic HfO₂(-111), with 2.3 terminal OH and 2.3 bridging OH per nm²", "note": "1s of C in GaMe3, bonded to 3 H and Ga; the mean of 1 at -1.25 and 2 at -1.23 in r²SCAN; counted from free GaMe3's C bonded to 3 H and Ga; its sort is unchecked against measurements", "r²SCAN": -1.24, "HSE06": -1.24, "PBEsol": -1.28}], "agreement": {"margin": 0.1, "all methods": {"on_each_member's_sign": {"agree": 6, "disagree": 0}, "on_each_pair's_order": {"agree": 15, "disagree": 0}}, "HSE06 against r²SCAN": {"on_each_member's_sign": {"agree": 6, "disagree": 0}, "on_each_pair's_order": {"agree": 15, "disagree": 0}, "mean_difference": -0.00667, "mean_absolute_difference_as_percent_of_the_mean_size": 0.7, "mean_absolute_difference_in_changes_between_members_as_percent_of_their_mean_size": 2.1}, "PBEsol against r²SCAN": {"on_each_member's_sign": {"agree": 6, "disagree": 0}, "on_each_pair's_order": {"agree": 15, "disagree": 0}, "mean_difference": -0.0183, "mean_absolute_difference_as_percent_of_the_mean_size": 1.2, "mean_absolute_difference_in_changes_between_members_as_percent_of_their_mean_size": 2.2}}}, {"quantity": "shift from the substrate's own line, of a surface atom that the species has changed, in eV", "methods_and_checks": ["Plane-wave PAW DFT in VASP 6.6.1, as the difference of total energies with and without a core hole, corrected on a surface for the hole's periodic images. Each functional takes the same structure, which r²SCAN+rVV10 in our DFT code relaxed, mostly from a learned potential's proposal. Each element's binding energies are tied to one measured line, so the functionals' agreement on their size shows little, and it's their changes between members that test them. The runs have a frozen core, and on our test molecules r²SCAN's 2p shifts of Al, Si, P and S were on average 6 to 7% larger than all-electron PySCF's, by up to 0.6 eV, and some metals' were off by as large a share or more. A small shift whose initial- and final-state parts nearly cancel can be off by a larger one. A member with unlike atoms of an element gives the sort that its note names. Unless the quantity names an element, that atom can be of another element from one member to the next, as the one that binds comes first. Outside metals each face has its own zero, its vacuum level, so a change of binding energy between faces includes that of their potentials, and spectra wouldn't show it as it stands. Members can differ in their site and coverage, and their own records have the known errors."], "members": [{"member": "hydroxylated MgO(111), with 13.1 bridging OH per nm²", "note": "1s of surface O bonded to H and 3 Mg, and to Ga of the species; its sort is unchecked against measurements", "r²SCAN": 2.24, "HSE06": 2.28, "PBEsol": 2.07}, {"member": "hydroxylated α-Al₂O₃(0001), with 15.3 bridging OH per nm²", "note": "1s of surface O bonded to H and 2 Al, and to Ga of the species; its sort is unchecked against measurements", "r²SCAN": 1.8, "HSE06": 1.82, "PBEsol": 1.68}, {"member": "α-cristobalite SiO₂(101) with 4.9 single silanols per nm²", "note": "1s of surface O bonded to H and Si, and to Ga of the species; its sort is unchecked against measurements", "r²SCAN": 0.81, "HSE06": 0.82, "PBEsol": 0.75}, {"member": "hydroxylated anatase TiO₂(001), with 4.7 terminal OH per nm²", "note": "1s of surface O bonded to H and Ti, and to Ga of the species; its sort is unchecked against measurements", "r²SCAN": 0.88, "HSE06": 0.8, "PBEsol": 0.83}, {"member": "hydroxylated monoclinic ZrO₂(-111), with 4.5 bridging OH per nm²", "note": "1s of surface O bonded to H and Zr, and to Ga of the species; its sort is unchecked against measurements", "r²SCAN": 1.48, "HSE06": 1.46, "PBEsol": 1.33}, {"member": "hydroxylated monoclinic HfO₂(-111), with 2.3 terminal OH and 2.3 bridging OH per nm²", "note": "1s of surface O bonded to H and Hf, and to Ga of the species; its sort is unchecked against measurements", "r²SCAN": 1.48, "HSE06": 1.45, "PBEsol": 1.34}], "agreement": {"margin": 0.1, "all methods": {"on_each_member's_sign": {"agree": 6, "disagree": 0}, "on_each_pair's_order": {"agree": 13, "disagree": 0, "too_close_to_tell": 2}}, "HSE06 against r²SCAN": {"on_each_member's_sign": {"agree": 6, "disagree": 0}, "on_each_pair's_order": {"agree": 13, "disagree": 0, "too_close_to_tell": 2}, "mean_difference": -0.01, "mean_absolute_difference_as_percent_of_the_mean_size": 2.3, "mean_absolute_difference_in_changes_between_members_as_percent_of_their_mean_size": 7.9}, "PBEsol against r²SCAN": {"on_each_member's_sign": {"agree": 6, "disagree": 0}, "on_each_pair's_order": {"agree": 13, "disagree": 0, "too_close_to_tell": 2}, "mean_difference": -0.115, "mean_absolute_difference_as_percent_of_the_mean_size": 7.9, "mean_absolute_difference_in_changes_between_members_as_percent_of_their_mean_size": 9.0}}}]}